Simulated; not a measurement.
{"formula": "Eu2Mg3H10", "space_group": "C2/m", "property": "magnetic ground state among collinear orders", "method": {"name": "r²SCAN", "program": "dft", "known_error": "On compounds whose moments are Eu's in our tests, it told rightly whether a magnet has a net moment or is an antiferromagnet in 40 of 65, gave a net moment to 25 of the 51 antiferromagnets, and gave moments to all 6 that have no magnetic order. Its competing phases and elements may have used any of our builds. Put on one zero, their energies agreed within 0.13 meV per atom in nine of ten, but about one magnetic run in fifty ended in another state."}, "notes": ["The moments are spins alone, and a site's is that within a sphere whose radius is about 0.4 of its atom's shortest bond.", "A label such as Eu1 counts that element's sites, in the structure's order.", "The measured crystal that matches it was made under high pressure, and may be only metastable at normal pressure.", "r²SCAN can make the volume of a compound of divalent Eu 5% too small.", "r²SCAN puts europium's filled 4f states too high, so the real gap may be much wider than r²SCAN's."], "caution": "Some of these results are doubtful; see the notes after them.", "structure": {"cell": {"a": 17.378, "b": 5.62, "c": 7.246, "beta": 110.93}, "sites": [["Eu", "4i", 0.1165, 0, 0.722], ["Eu", "4i", 0.2231, 0, 0.3186], ["Mg", "4g", 0, 0.2415, 0], ["Mg", "4i", 0.3245, 0, 0.9755], ["Mg", "4i", 0.4248, 0, 0.5524], ["H", "4e", 0.25, 0.25, 0], ["H", "4h", 0, 0.2642, 0.5], ["H", "4i", 0.0118, 0, 0.1919], ["H", "4i", 0.2597, 0, 0.702], ["H", "4i", 0.3638, 0, 0.2579], ["H", "4i", 0.4808, 0, 0.823], ["H", "8j", 0.1151, 0.2244, 0.0337], ["H", "8j", 0.1542, 0.2526, 0.4817]], "relaxed_in": "r²SCAN", "starting_structure": "a measured one, of the deuterated compound, from the Crystallography Open Database"}, "values": {"magnetic_order": "ferromagnetic", "kind_of_order_is_decided_in_this_method": true, "net_moment_μB_per_formula_unit": 14.0, "magnetisation_T": 0.99, "site_moments_μB": {"Eu1": 6.73, "Eu2": 6.69}, "list_of_orders": [{"order": "parallel spins", "energy_meV_per_magnetic_atom": 0}, {"order": "spins opposed in none of the Eu2–Eu2 pairs at 3.73 Å, none of the Eu1–Eu2 pairs at 3.98 Å, none at 4.04 Å and all of the Eu1–Eu1 pairs at 4.18 Å", "energy_meV_per_magnetic_atom": 1.8}, {"order": "spins opposed in none of the Eu2–Eu2 pairs at 3.73 Å, none of the Eu1–Eu2 pairs at 3.98 Å, 1/3 at 4.04 Å and none of the Eu1–Eu1 pairs at 4.18 Å", "energy_meV_per_magnetic_atom": 6.6}, {"order": "spins opposed in all of the Eu2–Eu2 pairs at 3.73 Å, all of the Eu1–Eu2 pairs at 3.98 Å, none at 4.04 Å and none of the Eu1–Eu1 pairs at 4.18 Å", "energy_meV_per_magnetic_atom": 7.9}]}, "ground_state": {"method": "r²SCAN", "program": "dft", "energy_above_hull_meV_per_atom": 14}, "notes_on_the_results": {"notes": ["By their coarse meshes of k-points, the list's energies can be several meV off.", "This is the lowest state found from 27 collinear starts. The list's distances and energies, per Eu, are from rougher runs with fewer k-points, on the structure relaxed from parallel spins. With the full k-points, and relaxed only where that promised a gain, the best other state lies 1.8 meV per Eu higher. The list leaves out further states, from +7.8 up."]}}